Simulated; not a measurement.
{"formula": "MoO3", "space_group": "Pnma", "property": "point defect", "of": {"defect": "interstitial Li"}, "method": {"name": "HSE06 supercell at one k-point, with the atoms relaxed from where r²SCAN+rVV10 left them after a search in PBEsol, and corrected for its size, with r²SCAN+rVV10's changes of energy in a larger supercell of 256 atoms", "program": "VASP 6.6.1, with our DFT code for the band gap and the permittivities, and pydefect 0.10.1 for the correction", "known_error": "This sort of defect wasn't checked systematically, but donors' levels deeper than 0.1 eV were 0.3 eV from measured ones on average, and anion vacancies' 0.5 eV; those tests had no larger supercell and no relaxation in the hybrid."}, "notes": ["Charges from +1 to −1 were calculated, in a supercell of 128 atoms whose images lie 10.7 Å apart. There, at one mean-value k-point, away from Γ, VASP relaxed 18 defect structures with PBEsol, and then, with r²SCAN+rVV10, the best at each charge that the defect held. A relaxation stops, often at its first step in the second functional, once it is predicted to gain under 4 meV more in the first or 8 meV in the second, and that gain is counted. One that runs out of steps may have up to 50 meV left. The size correction (after Kumagai and Oba) uses a static permittivity of 7 to 29 by axis.", "Only its likeliest places were calculated, so a lower one may have been missed. Only the nearest neighbours are listed, so longer bonds may be left out.", "In such a compound of Mo, HSE06's gap may be too wide as well as too narrow, and the levels' depths err with it.", "The remaining notes are on the crystal's structure and ground state.", "A real form can lie above another if it is made at high pressure or temperature. DFT can also misrank two forms, as r²SCAN puts rutile above anatase, and hcp Co above bcc.", "The gap in r²SCAN+rVV10 is typically 20 to 30% too narrow, by our tests."], "caution": "Some of these results are doubtful; see the notes after them.", "structure": {"cell": {"a": 13.767, "b": 3.677, "c": 3.906}, "sites": [["Mo", "4c", 0.105, 0.25, 0.0779], ["O", "4c", 0.0889, 0.25, 0.5206], ["O", "4c", 0.2256, 0.25, 0.0345], ["O", "4c", 0.4338, 0.25, 0.4999]], "relaxed_in": "r²SCAN+rVV10", "starting_structure": "a measured one from the Crystallography Open Database"}, "values": {"host_band_gap_eV": 3.54, "stable_charges": [1, 0], "further_charges_may_be_stable": true, "transition_levels": [{"charges": "+1/0", "above_valence_band_eV": 3.18, "below_conduction_band_eV": 0.36}], "capture_of_a_carrier": {"charge_before": 0, "captures": "hole", "zero_phonon_line_eV": 3.18, "relaxation_energy_eV": 0.76, "mean_phonon_energy_meV": 80, "huang_rhys_factor": 9.6, "classical_barrier_to_nonradiative_capture_eV": 1.92, "emission_peak_if_radiative_eV": 2.42, "emission_width_at_300_K_eV": 0.61}}, "ground_state": {"method": "r²SCAN+rVV10", "program": "our DFT code", "energy_above_hull_meV_per_atom": 24, "magnetic_order": "none"}, "notes_on_the_results": {"notes": ["VASP then relaxed the perfect cell and four of the defect's structures in HSE06, on the same lattice but without dispersion forces. The perfect cell's atoms moved by up to 0.06 Å, which gained 0.98 eV, and the defect's structures were given the same moves beforehand. The valence-band top is the perfect cell's highest level, moved by r²SCAN's step from its k-point to the true top. The gap of 3.54 eV is HSE06's by our DFT code on r²SCAN's structure, plus the 0.27 eV by which relaxing widened it at the cell's k-point.", "With r²SCAN+rVV10, VASP also relaxed the states that are stable or nearly so in a larger supercell, of 256 atoms whose images lie 15.6 Å apart, and corrected them likewise. That changed their energies by +0.02 eV at +1 and +0.04 eV at 0. HSE06 wasn't run in that cell, and its energies at those charges are given the same changes.", "As the Fermi level rises through the gap, the defect's charge goes from +1 to 0. (+1/0) lies 3.18 eV above the valence-band top and 0.36 eV below the conduction-band bottom. No negative state was found to be stable in the gap (but no starting structure put a second electron into the first one's distortion).", "Counting from the valence-band top, the study from r²SCAN+rVV10's energies, in HSE06's gap of 3.27 eV on r²SCAN's structure, has (+1/0) at 2.71 eV. That study's energy at a charge of 0 isn't plain r²SCAN's, whose self-interaction tends to spread a carrier. The trapped electron's energy is taken from its orbital, as calculated in the same structure without that carrier. Not all of that study's levels are settled.", "At a charge of +1, it has 5 O at 1.92 to 2.00 Å. At a charge of 0, with one unpaired electron and 55% of the atoms' spin on one Mo, it has 5 O at 1.92 to 1.97 Å.", "The defect's own relaxation in HSE06 gained 0.01 eV at +1 and 0.08 eV at 0. With self-interaction taken out, the study in r²SCAN traps an electron 0.57 eV from the conduction-band bottom, at a charge of 0. Methods can differ by half an eV or more on such a carrier, even on one structure.", "At a charge of 0 the defect can capture a hole from the valence-band top, which frees 3.18 eV. The atoms then move, by 2.3 amu^½ Å in mass-weighted distance, and give 0.76 eV to phonons, so the emission peaks at 2.42 eV. Of that relaxation, 0.15 eV is the correction for the cell's size, mostly for the ions' polarisation beyond it. The motion and its forces are only those within the cell. By the forces that set off that motion, the phonons' mean energy is 80 meV, and so the Huang–Rhys factor is 9.6. That makes the band 0.58 eV wide at half its height in the cold, and 0.61 eV at 300 K. The two states' parabolas cross 1.9 eV up, which is the classical barrier to capture without light. Any error in HSE06's gap passes into these energies. Stiff modes rule the phonons' mean energy, so the Huang–Rhys factor is a lower bound. In our one test, HSE06 put the emission of C in GaN 0.6 eV too low.", "At a charge of +1 at least one starting structure didn't settle, or rearranged the whole cell, and is left out.", "These further numbers aren't settled. A state at a charge of −1 isn't counted, since a carrier is held only weakly or loosely, and a distortion that wasn't calculated might trap it. If it is counted, then by HSE06's own states, at +1, 0 and −1, the uncounted state at a charge of −1 misses being stable by 0.01 eV. The energy of so spread an electron depends on the cell. At its one k-point, the perfect crystal's lowest empty level lies 0.19 eV above the conduction-band bottom, and the electron gains up to 0.08 eV by exchange with itself.", "The remaining notes are on the crystal's structure and ground state.", "The crystal lies 24 meV per atom above another structure of this formula, in space group P2_1/c."]}, "run_times": {"this_property": ["Our DFT code, r²SCAN single point, 2 runs (16 atoms): 12 s (50 k-points) and 14 s (196 k-points) on 4 vCPUs (Intel Xeon).", "Our DFT code, r²SCAN single point with band energies, 3 runs (16 atoms): from 7 s (50 k-points, bands at 8 k-points) to 12 s (120 k-points, bands at 4 k-points) on 4 vCPUs, summing to 29 s.", "Our DFT code, HSE06 single point with band energies (16 atoms, 50 k-points, bands at 5 k-points): 41 s on 16 vCPUs (AMD EPYC).", "Our DFT code, r²SCAN DFPT Γ-point phonons, permittivity and Born charges with their ground state (16 atoms, 50 k-points, further k-points of its own for the field's response): 2.6 min on 4 vCPUs (Intel Xeon Platinum 8488C).", "pydefect, finite-size charge corrections, 30 runs: 2 to 7 s each on 4 vCPUs, summing to 92 s.", "Its runs, timed or not, include those on the perfect crystal, and the semilocal search for the defect's structures."]}}